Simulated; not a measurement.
{"material": "Ir(001) on HfO₂(101) (tetragonal zirconia structure)", "family": "metal films on oxides and halides", "design": {"metal": "Ir(001)", "substrate": "t-HfO2(101)"}, "interface": "Ir(001) on HfO₂(101) (tetragonal zirconia structure)", "metal_structure": "fcc", "model": "A clean film on a clean face, at 0 K. It is strained to a common cell with at least six of its atoms to a layer, and never to a smaller one or a multiple of that, even where the two lattices match, so it usually meets the face at many different sites. The work of adhesion is the work to part them, or twice the metal's surface energy if that is less. The contact angle follows from it by the Young–Dupré equation.", "method": "r²SCAN+rVV10 with PAW at 450 eV, in the DFT code. The learned potential PET-MAD searched for the face's reconstruction and the film's placing, and DFT relaxed the lowest that it found, with the ceramic's lower half held and the film's outer layers rigid. There is no dipole correction. Each material's crystal and surface energy, and an insulator's band edges, were calculated once beforehand, and aren't among this design's timed runs.", "check_against_measurements": {"summary": "The work of adhesion was compared with published wetting, mostly read at second hand (Harding 1970, Ogino 1973, Li 1992, Gladkikh 2015, and others). Nearly all is of liquid drops, whose works were divided by 0.78, the median ratio of the liquids' measured tensions to the calculated surface energies. On 46 pairs, changes were 0.73 J/m² off, against 0.84 for predicting none, but changes of substrate alone were no better than predicting none, and Fe, Co and Ni on silica came out about 1 J/m² too low. So the least change is supported only for a change of metal. A single contact angle, fitted to all pairs, does better, at 0.60. Pairs that reacted in the laboratory were left out, though some are allowed here, such as Ti on MgO. The angle was not scored, and the height and the barrier are unchecked. Three pairs that were found later, on Y₂O₃ and BaTiO₃, were missed by 0.4 to 0.6 J/m², and leave those figures nearly as they are. Only 16 of the listed crystals were compared, so the rest are unchecked, as are films of Sb, Bi and compounds.", "properties": {"work of adhesion": {"bar": "missed, with an error in a change of 0.73 J/m² where at most 0.45 was allowed, and 73% of signs right where 80% were needed", "least_change_taken_as_resolved": "0.8 J/m²"}}, "failed": {"a work of adhesion's change between two substrates": "an error in a change of 0.68 J/m², against a bar of 0.45 and 0.60 for predicting no change"}}, "work_of_adhesion_J_per_m2": 1.79, "work_to_part_J_per_m2": 1.79, "work_to_part_before_sides_relax_J_per_m2": 2.72, "work_to_part_by_PET_MAD_J_per_m2": 0.9, "given_back_as_sides_relax_J_per_m2": {"film": 0.11, "ceramic": 0.82}, "contact_angle_degrees": 120, "metal_surface_energy_J_per_m2": 3.55, "ceramic_surface_energy_mean_of_both_faces_J_per_m2": 1.57, "first_layer_above_highest_ceramic_atom_angstrom": 1.38, "first_layer_to_nearest_ceramic_atom": {"Ir–O": {"least_angstrom": 2.02, "mean_angstrom": 2.36, "film_atoms": 12, "film_atoms_near_the_least": 9, "near_means_within_angstrom": 0.35}, "Ir–Hf": {"least_angstrom": 2.78, "mean_angstrom": 3.0, "film_atoms": 12, "film_atoms_near_the_least": 10, "near_means_within_angstrom": 0.35}}, "in_the_top_angstrom_of_a_cell_of_the_bare_face": "2 O and 2 Hf", "area_angstrom2": 89.7, "film_principal_strains": [0.0612, -0.0416], "angle_as_laid_between_film_shortest_in_plane_bond_and_face_shortest_repeat_degrees": 23.8, "k_mesh": [4, 2, 1], "electron_barrier_with_HSE06_edges_eV": 3.13, "ceramic_HSE06_gap_on_its_mesh_eV": 6.36, "barrier_range_over_the_middle_atoms_eV": 0.79, "barrier_definition": "The bulk's HSE06 conduction edge, lined up on the electrostatic potential at the slab's middle atoms, less the slab's r²SCAN+rVV10 Fermi level. The range is the span of those atoms' line-ups. That span is between single sites of a thin, relaxed slab, and isn't the mean's error. In 173 test designs the innermost atoms alone moved the mean by at most about 0.25 eV.", "bulk_HSE06_and_r2SCAN_edges_seconds_on_16_CPUs": 11, "structure_relaxed_by_PET_MAD": {"cell_angstrom": [[-6.285, 0.0, 0.0], [0.0, -14.274, 0.0], [0.0, 0.0, 26.302]], "elements": ["O", "O", "O", "O", "O", "O", "O", "O", "Hf", "Hf", "Hf", "Hf", "Hf", "Hf", "Hf", "Hf", "O", "O", "O", "O", "O", "O", "O", "O", "O", "O", "O", "O", "O", "O", "O", "O", "Hf", "Hf", "Hf", "Hf", "Hf", "Hf", "Hf", "Hf", "O", "O", "O", "O", "O", "O", "O", "O", "O", "O", "O", "O", "O", "O", "O", "O", "Hf", "Hf", "Hf", "Hf", "Hf", "Hf", "Hf", "Hf", "O", "O", "O", "O", "O", "O", "O", "O", "Ir", "Ir", "Ir", "Ir", "Ir", "Ir", "Ir", "Ir", "Ir", "Ir", "Ir", "Ir", "Ir", "Ir", "Ir", "Ir", "Ir", "Ir", "Ir", "Ir", "Ir", "Ir", "Ir", "Ir", "Ir", "Ir", "Ir", "Ir", "Ir", "Ir", "Ir", "Ir", "Ir", "Ir", "Ir", "Ir", "Ir", "Ir", "Ir", "Ir", "Ir", "Ir", "Ir", "Ir", "Ir", "Ir", "Ir", "Ir"], "positions_angstrom": [[-1.037, -9.108, 5.5], [-1.037, -5.54, 5.5], [-1.037, -1.971, 5.5], [-1.037, -12.677, 5.5], [-4.501, -10.75, 5.749], [-4.501, -7.182, 5.749], [-4.501, -3.613, 5.749], [-4.501, -0.045, 5.749], [-2.248, -10.643, 6.448], [-2.248, -7.074, 6.448], [-2.248, -3.506, 6.448], [-2.248, -14.212, 6.448], [-5.469, -8.986, 6.359], [-5.469, -5.418, 6.359], [-5.469, -1.849, 6.359], [-5.469, -12.555, 6.359], [-3.081, -8.916, 7.045], [-3.081, -5.347, 7.045], [-3.081, -1.778, 7.045], [-3.081, -12.484, 7.045], [-0.379, -10.83, 7.266], [-0.379, -7.262, 7.266], [-0.379, -3.693, 7.266], [-0.379, -0.125, 7.266], [-5.237, -9.038, 8.417], [-5.237, -5.47, 8.417], [-5.237, -1.901, 8.417], [-5.237, -12.607, 8.417], [-2.503, -10.706, 8.719], [-2.503, -7.137, 8.719], [-2.503, -3.569, 8.719], [-2.503, 0.0, 8.719], [-0.207, -10.706, 9.303], [-0.207, -7.137, 9.303], [-0.207, -3.569, 9.303], [-0.207, 0.0, 9.303], [-3.35, -8.922, 9.303], [-3.35, -5.353, 9.303], [-3.35, -1.784, 9.303], [-3.35, -12.49, 9.303], [-1.01, -8.955, 9.984], [-1.08, -5.381, 9.919], [-1.072, -1.798, 9.927], [-1.077, -12.522, 9.919], [-4.614, -10.742, 10.234], [-4.681, -7.187, 10.179], [-4.612, -3.664, 10.183], [-4.577, -0.038, 10.176], [-3.081, -8.68, 11.424], [-3.22, -5.454, 11.407], [-3.192, -1.833, 11.364], [-3.162, -12.47, 11.44], [-0.535, -10.843, 11.716], [-0.587, -7.109, 11.836], [-0.497, -3.612, 11.59], [-0.368, -14.348, 11.592], [-4.543, -10.801, 12.284], [-4.545, -7.157, 12.225], [-4.461, -3.611, 12.204], [-4.399, -0.145, 12.22], [-1.246, -9.026, 12.312], [-1.356, -5.29, 12.308], [-1.266, -1.829, 12.255], [-1.278, -12.68, 12.231], [-5.389, -8.985, 12.488], [-5.413, -5.283, 12.925], [-5.376, -1.873, 12.74], [-5.287, -12.641, 12.862], [-2.752, -10.44, 13.304], [-3.117, -6.786, 13.676], [-2.586, -3.559, 13.087], [-2.44, -0.139, 13.046], [-9.298, -3.541, 15.105], [-6.733, -2.327, 15.132], [-10.39, -1.112, 15.226], [-8.054, -5.95, 15.044], [-11.908, -4.758, 15.004], [-9.74, -9.629, 15.175], [-7.112, -8.405, 15.2], [-10.846, -7.225, 15.157], [-8.209, -11.724, 14.788], [-5.91, -10.687, 15.188], [-7.999, -14.282, 15.005], [-11.83, -13.262, 14.874], [-11.126, -3.018, 16.937], [-8.476, -1.817, 16.995], [-5.893, -0.589, 16.989], [-10.01, -5.345, 16.968], [-7.401, -4.206, 16.932], [-11.509, -8.918, 16.991], [-8.982, -7.759, 17.006], [-6.346, -6.558, 16.972], [-10.554, -11.347, 17.045], [-7.922, -10.129, 17.063], [-9.572, -13.692, 17.035], [-7.013, -12.55, 16.967], [-9.262, -3.59, 18.884], [-6.643, -2.4, 18.884], [-10.31, -1.211, 18.884], [-8.214, -5.969, 18.884], [-11.881, -4.779, 18.884], [-9.786, -9.537, 18.884], [-7.167, -8.348, 18.884], [-10.833, -7.158, 18.884], [-8.738, -11.916, 18.884], [-6.119, -10.727, 18.884], [-7.691, -14.296, 18.884], [-11.357, -13.106, 18.884], [-11.095, -2.995, 20.802], [-8.476, -1.805, 20.802], [-5.857, -0.616, 20.802], [-10.048, -5.374, 20.802], [-7.429, -4.184, 20.802], [-11.619, -8.943, 20.802], [-9.0, -7.753, 20.802], [-6.381, -6.564, 20.802], [-10.571, -11.322, 20.802], [-7.952, -10.132, 20.802], [-9.524, -13.701, 20.802], [-6.905, -12.511, 20.802]]}, "structure_relaxed_by_DFT": {"cell_angstrom": [[-6.285, 0.0, 0.0], [0.0, -14.274, 0.0], [0.0, 0.0, 26.302]], "elements": ["O", "O", "O", "O", "O", "O", "O", "O", "Hf", "Hf", "Hf", "Hf", "Hf", "Hf", "Hf", "Hf", "O", "O", "O", "O", "O", "O", "O", "O", "O", "O", "O", "O", "O", "O", "O", "O", "Hf", "Hf", "Hf", "Hf", "Hf", "Hf", "Hf", "Hf", "O", "O", "O", "O", "O", "O", "O", "O", "O", "O", "O", "O", "O", "O", "O", "O", "Hf", "Hf", "Hf", "Hf", "Hf", "Hf", "Hf", "Hf", "O", "O", "O", "O", "O", "O", "O", "O", "Ir", "Ir", "Ir", "Ir", "Ir", "Ir", "Ir", "Ir", "Ir", "Ir", "Ir", "Ir", "Ir", "Ir", "Ir", "Ir", "Ir", "Ir", "Ir", "Ir", "Ir", "Ir", "Ir", "Ir", "Ir", "Ir", "Ir", "Ir", "Ir", "Ir", "Ir", "Ir", "Ir", "Ir", "Ir", "Ir", "Ir", "Ir", "Ir", "Ir", "Ir", "Ir", "Ir", "Ir", "Ir", "Ir", "Ir", "Ir"], "positions_angstrom": [[-1.037, -9.108, 5.5], [-1.037, -5.54, 5.5], [-1.037, -1.971, 5.5], [-1.037, -12.677, 5.5], [-4.501, -10.75, 5.749], [-4.501, -7.182, 5.749], [-4.501, -3.613, 5.749], [-4.501, -0.045, 5.749], [-2.248, -10.643, 6.448], [-2.248, -7.074, 6.448], [-2.248, -3.506, 6.448], [-2.248, -14.212, 6.448], [-5.469, -8.986, 6.359], [-5.469, -5.418, 6.359], [-5.469, -1.849, 6.359], [-5.469, -12.555, 6.359], [-3.081, -8.916, 7.045], [-3.081, -5.347, 7.045], [-3.081, -1.778, 7.045], [-3.081, -12.484, 7.045], [-0.379, -10.83, 7.266], [-0.379, -7.262, 7.266], [-0.379, -3.693, 7.266], [-0.379, -0.125, 7.266], [-5.237, -9.038, 8.417], [-5.237, -5.47, 8.417], [-5.237, -1.901, 8.417], [-5.237, -12.607, 8.417], [-2.503, -10.706, 8.719], [-2.503, -7.137, 8.719], [-2.503, -3.569, 8.719], [-2.503, 0.0, 8.719], [-0.207, -10.706, 9.303], [-0.207, -7.137, 9.303], [-0.207, -3.569, 9.303], [-0.207, 0.0, 9.303], [-3.35, -8.922, 9.303], [-3.35, -5.353, 9.303], [-3.35, -1.784, 9.303], [-3.35, -12.49, 9.303], [-1.031, -8.958, 9.922], [-1.091, -5.379, 9.878], [-1.064, -1.824, 9.856], [-1.113, -12.484, 9.742], [-4.57, -10.798, 10.258], [-4.659, -7.199, 10.141], [-4.595, -3.636, 10.169], [-4.63, -0.012, 10.217], [-3.008, -8.624, 11.442], [-3.217, -5.459, 11.351], [-3.143, -1.776, 11.339], [-3.117, -12.588, 11.532], [-0.541, -10.873, 11.666], [-0.547, -7.109, 11.74], [-0.489, -3.635, 11.555], [-0.776, -14.278, 11.509], [-4.546, -10.846, 12.318], [-4.47, -7.17, 12.182], [-4.49, -3.548, 12.178], [-4.219, -0.116, 12.232], [-1.173, -9.013, 12.315], [-1.36, -5.322, 12.246], [-1.237, -1.847, 12.259], [-1.253, -12.596, 12.409], [-5.35, -9.009, 12.315], [-5.385, -5.276, 12.84], [-5.411, -1.752, 12.454], [-5.356, -12.72, 12.78], [-2.708, -10.513, 13.279], [-3.025, -6.585, 13.598], [-2.576, -3.567, 12.975], [-2.531, -0.519, 13.43], [-9.04, -3.51, 14.984], [-6.514, -2.334, 15.028], [-10.204, -1.179, 14.986], [-7.904, -5.891, 14.978], [-11.755, -4.733, 14.891], [-9.616, -9.452, 14.986], [-7.006, -8.314, 15.053], [-10.752, -7.161, 15.023], [-8.518, -11.867, 14.904], [-5.945, -10.64, 15.034], [-7.417, -14.198, 14.95], [-11.208, -13.032, 14.874], [-10.88, -2.935, 16.791], [-8.315, -1.762, 16.845], [-5.651, -0.525, 16.796], [-9.89, -5.305, 16.811], [-7.253, -4.141, 16.818], [-11.382, -8.877, 16.827], [-8.847, -7.708, 16.836], [-6.183, -6.494, 16.841], [-10.45, -11.281, 16.841], [-7.775, -10.068, 16.865], [-9.352, -13.614, 16.776], [-6.793, -12.463, 16.803], [-9.09, -3.529, 18.732], [-6.471, -2.34, 18.732], [-10.138, -1.15, 18.732], [-8.043, -5.908, 18.732], [-11.709, -4.719, 18.732], [-9.614, -9.477, 18.732], [-6.995, -8.287, 18.732], [-10.662, -7.098, 18.732], [-8.566, -11.856, 18.732], [-5.948, -10.666, 18.732], [-7.519, -14.235, 18.732], [-11.185, -13.046, 18.732], [-10.923, -2.934, 20.649], [-8.304, -1.745, 20.649], [-5.686, -0.556, 20.649], [-9.876, -5.314, 20.649], [-7.257, -4.124, 20.649], [-11.447, -8.882, 20.649], [-8.828, -7.693, 20.649], [-6.209, -6.503, 20.649], [-10.4, -11.261, 20.649], [-7.781, -10.072, 20.649], [-9.352, -13.64, 20.649], [-6.733, -12.451, 20.649]]}, "notes_on_the_results": {"warnings": ["The ceramic's top, from which the height is taken, is at its highest O, and 0.50 Å above the bare face's. Of the atoms in its outer 1 Å, 3 of 8 O have risen by 0.18 to 0.50 Å, 3 of 8 Hf have risen by 0.11 to 0.26 Å and 3 of 8 O have sunk by 0.12 to 0.55 Å. The rest have kept their heights within 0.1 Å."]}, "run_times": ["search of a film's placings with PET-MAD (120 atoms): 104 s on 16 vCPUs (AMD EPYC).", "r²SCAN+rVV10 relaxation of a slab, 5 runs (48 to 120 atoms): 40 to 1,507 s each on 16 vCPUs (AMD EPYC).", "r²SCAN+rVV10 levels of a slab (120 atoms): 102 s on 16 vCPUs (AMD EPYC)."]}